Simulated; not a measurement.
{"formula": "MnCo4In", "space_group": "F-43m", "property": "orbital make-up of the electronic states", "method": {"name": "r²SCAN, with Löwdin's projections of the states", "program": "our DFT code", "known_error": "In our tests on 61 crystals, our DFT code and VASP agreed within 0.05 eV on a centre and 1 point on a share nine times in ten, but another choice of orbitals often changes a share by 10 to 60% of itself, and typically moves a centre by 0.1 eV, or by 0.3 for an early metal's d and 0.7 for a metal's p."}, "notes": ["Our DFT code projects the states on free atoms' orbitals, made orthogonal by Löwdin's method, and our own script averages over energy, so counts and shares are approximate.", "A shell's centre is the mean energy of the middle 80% of its filled states, over all its element's atoms, and its marks are the means around their 10% and 90% points. Its count includes its share of the bonds, so a formally empty shell has one too.", "Energies are from the Fermi level, and states are counted down to −12 eV, or −17 for In 5s and In 5p. A shell may have gaps between its marks, so its centre is a mean and needn't be a level. Weight in a distant band can pull a mark far out, and the centre too.", "Densities of states are of both spins, and are converged to about 5%, except beside narrow peaks and in dips. Those at the Fermi level are averaged over about 0.1 eV, so beside a steep edge they take in its tail.", "The rest of the states lies in shells that aren't named, such as most elements' outer s, or in no orbital, as between the atoms. Most metals' empty p shells aren't projected on, so their neighbours' counts and shares take in part of that weight.", "These states are calculated without spin–orbit coupling, which would split In 5p.", "The remaining notes are on the crystal's structure and ground state.", "r²SCAN puts the magnetic metals Cr, Fe and Co too low in energy beside many of their compounds, so one that has been made can seem unstable, most of all where that element is among its competing phases.", "r²SCAN can give a metal moments that are too large, or that the real one lacks, and can choose the wrong order."], "values": {"filled_shells": {"Mn 3d": {"electrons_per_atom": 5.7, "centre_eV": -2.74, "lower_mark_eV": -4.5, "upper_mark_eV": -1.3}, "Co 3d": {"electrons_per_atom": 7.8, "centre_eV": -2.89, "lower_mark_eV": -4.8, "upper_mark_eV": -1.1}, "In 5s": {"electrons_per_atom": 1.3, "centre_eV": -7.18, "lower_mark_eV": -9.1, "upper_mark_eV": -2.7}, "In 5p": {"electrons_per_atom": 2.8, "centre_eV": -4.09, "lower_mark_eV": -6.7, "upper_mark_eV": -1.1}}, "states_at_the_fermi_level_per_eV_per_atom": 0.88, "mean_states_per_eV_per_atom_in_ranges_from_the_fermi_level": {"−1.5 to 0 eV": 0.74, "−0.3 to 0 eV": 0.68, "0 to 0.3 eV": 1.1, "0 to 1.5 eV": 0.94}, "shares_at_the_fermi_level_percent": {"Co 3d": 80, "Mn 3d": 6, "In 5p": 5, "In 5s": 1, "the rest": 9}, "states_at_the_fermi_level_per_eV_per_atom_of_its_element": {"Mn 3d": 0.29, "Co 3d": 1.05, "In 5s": 0.056, "In 5p": 0.26}}, "structure": {"cell": {"a": 6.779}, "sites": [["Mn", "4a", 0, 0, 0], ["Co", "16e", 0.6258, 0.6258, 0.6258], ["In", "4c", 0.25, 0.25, 0.25]], "relaxed_in": "r²SCAN", "starting_structure": "a calculated one from the Alexandria database"}, "ground_state": {"method": "r²SCAN", "program": "our DFT code", "energy_above_hull_meV_per_atom": 77, "magnetic_order": "ferromagnetic"}, "repeats": [{"of": "the analysis of the shells", "report": ["Our own script projected VASP's r²SCAN states of our DFT code's structure on free atoms' orbitals, made orthogonal by Löwdin's method, so counts and shares are approximate.", "Filled states per atom, of the shells that this analysis covers, with their centre, and in brackets their mean energies around the 10% and the 90% mark: Mn 3d, 5.6 electrons at −2.75 eV (−4.47 to −1.30); Co 3d, 7.8 electrons at −2.90 eV (−4.83 to −1.06); In 5s, 1.3 electrons at −7.17 eV (−9.07 to −2.69); In 5p, 2.8 electrons at −4.10 eV (−6.74 to −1.14).", "Energies are from the Fermi level, and states are counted down to −12 eV, or −17 for In 5s and In 5p. A shell may have gaps between its marks, and a little weight in a distant band can pull either one far out."]}, {"of": "the analysis of the Fermi level", "report": ["Our own script projected VASP's r²SCAN states of our DFT code's structure on free atoms' orbitals, made orthogonal by Löwdin's method, so counts and shares are approximate.", "States at the Fermi level, per eV and per atom of each element: Mn 3d 0.288, Co 3d 1.043, In 5s 0.057 and In 5p 0.253. So the states there are 6% Mn 3d, 80% Co 3d, 1% In 5s, 5% In 5p and 9% in other orbitals.", "All the states, of both spins, per eV and atom: 0.874 at the Fermi level. Below it they average 0.677 over 0.3 eV and 0.738 over 1.5 eV, and above it 1.100 and 0.936.", "Within 1.5 eV of the Fermi level, and averaged over about 0.1 eV, that density is highest (1.41) at +0.70 eV, and stays above half of that from +0.53 to +1.18 eV. It is lowest (0.45) at −0.70 eV."]}], "notes_on_the_results": {"notes": ["Within 1.5 eV of the Fermi level the density of states, per eV and atom and averaged over about 0.1 eV, is highest (1.40) at +0.70 eV. It stays above half of that from +0.53 to +1.18 eV. Within 1.5 eV of the Fermi level it is lowest (0.45) at −0.70 eV."]}, "run_times": {"this_property": ["Our DFT code, r²SCAN single point with density of states (6 atoms, 9×9×9 k-mesh, 17×17×17 k-mesh for the density of states, spin-polarised): 65 s on 4 vCPUs (AMD EPYC)."]}}